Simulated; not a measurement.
{"formula": "CoAs2", "space_group": "P2_1/c", "property": "point defect", "of": {"defect": "Co vacancy"}, "method": {"name": "r²SCAN supercell at one k-point, searched from several starting structures in PBEsol, corrected for its size, and set against HSE06's band edges", "program": "VASP 6.6.1, with our DFT code for the band edges and the permittivity, and pydefect 0.10.1 for the correction", "known_error": "This sort of defect wasn't checked systematically, but donors' levels deeper than 0.1 eV were 0.4 eV from measured ones on average, and anion vacancies' 0.6 eV; formation energies were 0.5 eV off for Schottky and Frenkel pairs, nearly all in halides, and a like calculation of neutral oxygen vacancies was 0.8 eV off."}, "notes": ["Charges from +3 to −3 were calculated, in a supercell of 72 atoms whose images lie 10.7 Å apart. There, at one mean-value k-point, away from Γ, VASP relaxed 15 defect structures with PBEsol, and then, with r²SCAN, the best at each charge that the defect held. A relaxation stops, often at its first step in the second functional, once it is predicted to gain under 4 meV more in the first or 8 meV in the second, and that gain is counted. One that runs out of steps may have up to 50 meV left. The size correction (after Kumagai and Oba) uses a static permittivity of 32 to 39 by axis, from our DFT code's perturbation theory with r²SCAN. That functional gives this crystal a direct gap of only 0.30 eV, so the permittivity is a rough one, from a coarse k-mesh that avoids the points of high symmetry.", "Aligned by the mean electrostatic potential, HSE06's valence-band top lies 0.24 eV below r²SCAN's, and its conduction-band bottom 0.18 eV below r²SCAN's, whose gap is 0.22 eV with the supercell's settings. Unless it is said below, a deep level stays put while those edges move, so its depth changes by that edge's shift.", "This method can miss carriers that trap themselves on low-spin Co in its oxides, so it may miss one on Co here, and a shallow level may in truth be deep.", "Two or more of the vacancy's holes can bond the anions around it in many ways, and the search began from few of those. In our tests on cations' vacancies a wider one lowered some states by over 1 eV, and changed the stable charges of 25 of 38, mostly by adding a positive one low in the gap. So at the charges that hold that many holes the energy may be too high, and a stable charge or a level may be missing or wrong.", "HSE06 may make the gap of a non-magnetic compound of Co far too wide, as it does pyrite's by over 1 eV, so levels may lie nearer one edge or both than is given. The edges' error also passes into the formation energies of charged states, and of those with a shallow or localised carrier."], "caution": "Some of these results are doubtful; see the notes after them.", "values": {"host_band_gap_eV": 0.28, "stable_charges": [1, 0], "further_charges_may_be_stable": true, "transition_levels": [{"charges": "+1/0", "above_valence_band_eV": 0.27, "below_conduction_band_eV": 0.01, "kind": "shallow donor"}], "formation_energy_with_fermi_level_at_valence_band_top_eV": {"+1": 2.72, "0": 2.99}, "formation_energy_with_fermi_level_in_mid_gap_eV": 2.86, "growth_for_these_energies": {"favours_the_defect": "most", "chemical_potentials_from_elements_at_0_K_eV": {"Co": -0.22}, "in_equilibrium_with": ["solid CoAs₃ from the Materials Project"]}, "opposite_growth": {"chemical_potentials_from_elements_at_0_K_eV": {"Co": 0.0}, "in_equilibrium_with": ["elemental Co"], "adds_to_formation_energy_eV": 0.22}}, "structure": {"cell": {"a": 5.886, "b": 5.847, "c": 5.937, "beta": 115.78}, "sites": [["Co", "4e", 0.2286, 0.0012, 0.2157], ["As", "4e", 0.1571, 0.1344, 0.8259], ["As", "4e", 0.3459, 0.6324, 0.1335]], "relaxed_in": "r²SCAN", "starting_structure": "a measured one from the Crystallography Open Database"}, "ground_state": {"method": "r²SCAN", "program": "our DFT code", "energy_above_hull_meV_per_atom": 0, "magnetic_order": "none"}, "notes_on_the_results": {"notes": ["The level (+1/0) is shallow: no deeper state of its electron was found by a search that began in PBEsol, and a hydrogen-like model with a calculated band mass of 0.84 free-electron masses binds it by under 0.01 eV.", "At a charge of +1, its 6 nearest As (at first 2.30 to 2.40 Å away) move by under 0.05 Å on average, and its nearest Co (at first 2.79 Å away) moves by under 0.05 Å on average.", "These numbers aren't settled, and are only for information. With the Fermi level at the valence-band top, the formation energy came out at 4.12 eV at a charge of −3.", "With the Fermi level at the valence-band top, the formation energy is 3.43 eV at a charge of −1 and 3.66 eV at −2. By these runs those charges are never stable, and in a larger cell the defect may not keep them.", "The remaining notes are on the crystal's structure and ground state.", "In r²SCAN, a gap as narrow as this crystal's is often half the real one, or less."]}, "run_times": {"this_property": ["Our DFT code, r²SCAN single point (12 atoms, 48 k-points): 10 s on 4 vCPUs (AMD EPYC).", "Our DFT code, HSE06 single point with band energies, 2 runs (12 atoms, 96 k-points): 3.5 min (bands at 5 k-points) and 4.3 min (bands at 7 k-points) on 16 vCPUs (AMD EPYC).", "Our DFT code, r²SCAN single point with band energies (12 atoms, 5×5×5 k-mesh, bands at 4 k-points): 11 s on 4 vCPUs (AMD EPYC).", "Our DFT code, r²SCAN DFPT permittivity and Born charges with their ground state (12 atoms, 48 k-points): 5.2 min on 16 vCPUs (AMD EPYC).", "Our DFT code, r²SCAN DFPT Γ-point phonons with their ground state (12 atoms, 48 k-points): 21 min on 16 vCPUs (AMD EPYC).", "pydefect, finite-size charge corrections, 17 runs: 2 to 3 s each on 4 vCPUs (AMD EPYC), summing to 48 s.", "Its runs, timed or not, include those on the perfect crystal, and any on an element, but not those behind its hull of competing phases."]}}